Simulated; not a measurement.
{"formula": "CaPb2IrO6", "space_group": "P2_1/c", "property": "altermagnetism and spin splitting", "method": {"name": "r²SCAN", "program": "The DFT code and BoltzTraP2 26.3.1", "known_error": "Its classing of a given order agreed with a second analysis for all 137 antiferromagnets in our tests, and r²SCAN overstated the largest splitting by 40% in the one metal that we set against photoemission (Yang et al., arXiv:2405.12575)."}, "notes": ["These values belong to the calculated collinear order, which may well not be the real one, and another order would have others.", "In the calculated order, spins are opposed in all of the Ir–Ir pairs at 5.70 Å and in none at 5.78 Å. The real crystal's pattern can be another.", "The remaining notes are on the crystal's structure and ground state.", "Without a U, r²SCAN can turn an insulating oxide or halide with moments into a metal.", "The magnetic orders were compared without spin–orbit coupling, which is strong on Ir, and can change which is lowest.", "r²SCAN can give a metal moments that are too large, or that the real one lacks, and can choose the wrong order."], "structure": {"cell": {"a": 5.917, "b": 5.78, "c": 10.331, "beta": 127.87}, "sites": [["Ca", "2a", 0, 0, 0], ["Pb", "4e", 0.2271, 0.016, 0.7552], ["Ir", "2d", 0.5, 0, 0.5], ["O", "4e", 0.2099, 0.2281, 0.4423], ["O", "4e", 0.221, 0.7574, 0.4374], ["O", "4e", 0.368, 0.0154, 0.2789]], "relaxed_in": "r²SCAN", "starting_structure": "a calculated one from the Open Quantum Materials Database"}, "values": {"is_altermagnet": true, "largest_spin_moment_within_a_sphere_μB": 0.93, "wave_type": "d", "mean_splitting_in_the_top_1_eV_of_filled_states_eV": 0.026, "mean_splitting_in_the_bottom_1_eV_of_empty_states_eV": 0.01, "largest_splitting_in_those_filled_states_eV": 0.1, "largest_spin_polarisation_of_a_current_percent": null, "is_clearly_below_other_sorts_of_order": null, "best_other_order_less_best_altermagnet_meV_per_magnetic_atom": 14}, "ground_state": {"method": "r²SCAN", "program": "dft", "energy_above_hull_meV_per_atom": 34, "magnetic_order": "antiferromagnetic"}, "notes_on_the_results": {"notes": ["It is an altermagnet, of d-wave type. No translation or inversion takes one spin's atoms to the other's, but a twofold screw rotation does. So the two spins' bands are split, with a sign that changes across two surfaces through Γ. Of the orders that were searched, the best that isn't an altermagnet lies 24 meV per Ir higher. That compares the best order of each sort on the structure and k-points of the search's rougher runs, and so leaves out what each gains by relaxing. An order that alternates from cell to cell is no altermagnet. For each of the 7 distinct ways to double the cell, the one that is most like this order was also run, with no atom moved from this order's own relaxed structure. The lowest of those, which alternates across the (1 1 −2) planes, lies 14 meV per Ir higher. The energy that is given for the best other order counts the lowest of the doubled cells too.", "The splittings leave out spin–orbit coupling, and are between each band and the same band of the other spin at its k-point. A mean splitting is over a mesh of 251 k-points that is skewed to keep off the planes where symmetry allows no splitting. The largest splitting found in the top 1 eV of the filled states is 0.100 eV, between −0.26 and −0.16 eV from the Fermi level, at a point near k = (0.08, 0.38, 0.04). Bands are paired in order of energy, which understates a splitting where they cross. By BoltzTraP2, at 300 K and with one relaxation time for both spins, a current is polarised by 3% at most, which is less than the k-mesh resolves. The k-mesh may not resolve this, with under 0.05 states per eV per atom at the Fermi level. The figure isn't given as a value. Here k is in the reciprocal axes of the conventional cell. Spin–orbit coupling can quench or turn the moments of Ir, so the real order is unsure.", "The remaining notes are on the crystal's structure and ground state.", "Spin–orbit coupling takes the ground state's density of states at the Fermi level from 0.04 to 0.07 per eV per atom."]}, "run_times": {"this_property": ["r²SCAN single point with band energies (20 atoms, 350 k-points, bands at 125 k-points, spin-polarised): 40 s on 16 vCPUs (AMD EPYC).", "BoltzTraP2, band interpolation and Boltzmann transport for one spin (20 atoms, 5 bands, 388 irreducible k-points): 2 s on 16 vCPUs (AMD EPYC).", "r²SCAN single point, 8 runs (spin-polarised): from 24 s to 1.7 min (both of those: 40 atoms, 96 k-points) on 16 vCPUs, summing to 7.4 min.", "Together these used 2.2 vCPU-hours."]}}